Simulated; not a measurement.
{"formula": "Y2(SeO3)3", "space_group": "P6_3/m", "property": "relaxed structure and formation energy", "method": {"name": "r²SCAN", "program": "dft", "known_error": "On oxides and halides in our tests, it missed measured formation enthalpies by 0.07 eV per atom and volumes by 1% on average. Its competing phases and elements may have used any of our builds. Put on one zero, their energies agreed within 0.13 meV per atom in nine of ten, but about one magnetic run in fifty ended in another state."}, "notes": ["A learned potential took the relaxation's first steps, and DFT finished it. No distortion of lower symmetry was looked for, except any that an order of spins or orbitals brings, so the crystal may be unstable against one.", "The hull is built from a list of measured and predicted phases of these elements, in the same method. Most of those were relaxed by a learned potential and then loosely by DFT, which in a few left the potential's cell as it was.", "In our tests the cohesive energies of 22 transition metals missed by 0.4 eV per atom on average, and a compound carries its elements' errors in proportion.", "A label such as O1 counts that element's sites, in the structure's order.", "The formation energy is relative to hcp Y (ferromagnetic in r²SCAN, unlike the real metal; the moments lower that metal by about 40 meV per Y atom), trigonal Se and O₂ molecules.", "The gap in r²SCAN is typically 20 to 30% too narrow, by our tests."], "values": {"formation_energy_eV_per_atom": -1.991, "energy_above_hull_meV_per_atom": 48, "cohesive_energy_eV_per_atom": 4.95, "band_gap_eV": 5.17, "gap_is_direct": false, "least_direct_gap_eV": 5.3, "density_g_per_cm3": 3.57, "volume_Å3_per_atom": 18.56, "magnetic_order": "none", "dimensions_of_bonding": 3, "is_polar": false, "nearest_neighbours_Å": {"Se–O": 1.68, "Y–O": 2.18}, "neighbours": {"Y": "6 O (3 at 2.18 and 3 at 2.34 Å) [YO₆ octahedron, angles 72 to 99°]", "Se": "3 O (2 at 1.68 and 1 at 1.72 Å) [SeO₃ trigonal pyramid]", "O1": "1 Se at 1.72 Å and 2 Y at 2.34 Å", "O2": "1 Se at 1.68 Å and 1 Y at 2.18 Å"}, "shortest_distances_of_other_pairs_Å": {"Y–Y": 3.45}, "lowest_mixture_of_other_formulas": [{"formula": "Y2O2(SeO4)", "space_group": "I4_1/acd", "share_of_atoms": 0.643, "formation_energy_eV_per_atom": -2.561, "structure_is_by_analogy": true}, {"formula": "SeO2", "space_group": "P4_2/mbc", "share_of_atoms": 0.321, "formation_energy_eV_per_atom": -0.705, "structure_is_from": "the Materials Project"}, {"formula": "Se", "share_of_atoms": 0.036}], "energy_above_that_mixture_meV_per_atom": -118}, "measured": ["Measured on Y2(SeO3)3 (phase not stated): formation enthalpy -2893 kJ/mol (298.15 K, derived from high-temperature equilibria, uncertainty 50 kJ/mol).", "Measured on Y2(SeO3)3 (phase not stated): formation enthalpy -2900 kJ/mol (single crystal, 298 K, solution calorimetry)."], "structure": {"cell": {"a": 8.57, "c": 8.173}, "sites": [["Y", "4f", "1/3", "2/3", 0.0388], ["Se", "6h", 0.297, 0.0279, 0.25], ["O", "6h", 0.1403, 0.4916, 0.25], ["O", "12i", 0.1503, 0.7334, 0.5884]], "relaxed_in": "r²SCAN", "before_relaxation": {"source": "a guess, made by putting other elements into another crystal's structure, and relaxing or resizing it with learned potentials", "space_group": "P6_3/m", "cell": {"a": 8.623, "c": 8.183}, "sites": [["Y", "4f", "1/3", "2/3", 0.038], ["Se", "6h", 0.2987, 0.027, 0.25], ["O", "6h", 0.1422, 0.4923, 0.25], ["O", "12i", 0.1473, 0.7285, 0.5882]]}}, "notes_on_the_results": {"notes": ["Through its 6 O, Y shares a face with 1 Y, and corners with 6 Se. Through its 3 O, Se shares corners with 4 Y.", "The crystal lies 48 meV per atom above another structure of this formula, one built by analogy with a form of Ho₂Se₃O₉, in space group P-1. That structure has a formation energy of −2.039 eV per atom and 15.3 Å³ per atom, and is listed with 28 atoms in its primitive cell. On its own mesh of k-points, that structure's gap is 4.5 eV in r²SCAN.", "The relaxed crystal is itself among the listed phases, one built by analogy with a form of Sc₂Se₃O₉.", "No moments survive from a start with parallel spins.", "The band gap is indirect, from H to Γ. The least direct gap lies at M."]}, "run_times": {"relaxation_and_ground_state": ["The learned potential PET-MAD, first guess at the structure, which DFT may not use (28 atoms): 20 s on 4 vCPUs (AMD EPYC).", "r²SCAN single point (28 atoms, 3×3×3 k-mesh, spin-polarised): 25 s on 4 vCPUs (AMD EPYC).", "r²SCAN single point (28 atoms, 5×5×5 k-mesh): 8 s on 16 vCPUs (AMD EPYC).", "r²SCAN relaxation (28 atoms, 3×3×3 k-mesh, 6 steps): 10 s on 16 vCPUs (AMD EPYC).", "r²SCAN single point with band energies, 2 runs (28 atoms, 3×3×3 k-mesh): 15 s (bands at 51 k-points) and 16 s (bands at 47 k-points) on 16 vCPUs (AMD EPYC).", "Together these used 16 vCPU-minutes."]}}